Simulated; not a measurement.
{"formula": "CuInTe2", "space_group": "I-42d", "property": "relaxed structure and ground state", "method": {"name": "SCAN", "program": "VASP 6.6.1", "in_general": "The crystal is relaxed with density functional theory in VASP, a plane-wave PAW code, using SCAN, a meta-GGA functional, with spin. DFT starts from a learned potential's guess (PET-MAD or PET-OMat) where that lies near the starting structure, and from the starting structure too where the guess goes far. A few collinear magnetic orders are tried wherever a moment survives, and the relaxation keeps the starting symmetry unless such an order lowers it. All this is at 0 K, for perfectly ordered crystals, without zero-point energy, spin–orbit coupling, a Hubbard U or long-range dispersion forces. VASP gives the energies, forces and stresses, and our own optimiser moves the atoms and the cell, with the stress corrected for the finite cutoff.", "caveats": ["Spin–orbit coupling, which is left out, may narrow or close this gap. In our tests on 257 tellurides, pooled over methods from PBE and r²SCAN to hybrids and G₀W₀, it took 0.2 eV off the gap in the median, and up to 0.6."]}, "structure": {"cell": {"a": 6.209, "c": 12.382}, "sites": [["Cu", "4a", 0, 0, 0], ["In", "4b", 0, 0, 0.5], ["Te", "8d", 0.2136, 0.25, 0.125]], "relaxed_in": "SCAN", "starting_structure": "a measured one from the Crystallography Open Database", "before_relaxation": {"space_group": "I-42d", "cell": {"a": 6.167, "c": 12.34}, "sites": [["Cu", "4a", 0, 0, 0], ["In", "4b", 0, 0, 0.5], ["Te", "8d", 0.225, 0.25, 0.125]]}}, "values": {"volume_Å3_per_atom": 29.84, "density_g_per_cm3": 6.03, "formation_energy_eV_per_atom": -0.304, "band_gap_eV": 0.22, "least_direct_gap_eV": 0.22, "magnetic_order": "none"}, "measured": ["Measured at an unlisted temperature: a = 6.167 Å and c = 12.340 Å (Hahn et al., Zeitschrift für anorganische und allgemeine Chemie 271, 153, 1953; COD 1542207). The relaxed volume is 1.7% larger. In the measured cell, the relaxed fractional coordinates put every atom within 0.07 Å of its measured place."], "notes_on_the_results": {"notes": ["Relaxed CuInTe₂: space group I-42d, 8 atoms in the primitive cell, 29.84 Å³ per atom, 6.03 g/cm³", "Neighbours: Cu has 4 Te at 2.56 Å [CuTe₄ tetrahedron]. In has 4 Te at 2.82 Å [InTe₄ tetrahedron]. Te has 2 Cu at 2.56 Å (118° apart) and 2 In at 2.82 Å.", "Formation energy: −0.304 eV per atom, from fcc Cu (space group Fm-3m), tetragonal In (space group I4/mmm) and trigonal Te (space group P3_121).", "Magnetism: no moments survive from a start with parallel spins.", "Band gap (SCAN): 0.22 eV, direct, at Γ. Spin–orbit coupling, which is left out, may narrow or close this gap. In our tests on 257 tellurides, pooled over methods from PBE and r²SCAN to hybrids and G₀W₀, it took 0.2 eV off the gap in the median, and up to 0.6."]}, "run_times": {"this_calculation": ["VASP, SCAN single point, 3 runs (8 atoms): from 3.8 min (5×5×5 k-mesh) to 7.1 min (128 k-points) on 4 vCPUs, summing to 16 min.", "The learned potential PET-OMat, finite-difference Hessian to precondition DFT's relaxation (8 atoms): 9 s on 4 vCPUs (AMD EPYC).", "VASP, SCAN relaxation (8 atoms, 36 k-points, 3 steps): 6.7 min on 16 vCPUs (AMD EPYC).", "VASP, SCAN single point with band energies (8 atoms, 5×5×5 k-mesh, bands at 67 k-points): 6.1 min on 16 vCPUs (AMD EPYC).", "Together these used 4.5 vCPU-hours."]}}